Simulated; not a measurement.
{"formula": "Ba2AlPuS5", "space_group": "Cmc2_1", "property": "magnetic ground state among collinear orders", "method": {"name": "r²SCAN+rVV10", "program": "dft", "known_error": "On compounds of Ce, Yb and the actinides in our tests, it told rightly whether a magnet has a net moment or is an antiferromagnet in 29 of 41, and gave moments to 30 of 43 that have no magnetic order."}, "notes": ["The moments are spins alone, and a site's is that within a sphere whose radius is about 0.4 of its atom's shortest bond.", "A label such as S2 counts that element's sites, in the structure's order.", "The values with spin–orbit coupling rest on a further run, with no atom moved and the spins started along c. All the others leave it out. A small change in an actinide's spin doesn't show that the coupling matters little.", "A partly filled 5f shell has several states in r²SCAN, and a calculation can end in one that is up to 0.1 eV per atom above the lowest, with another gap and another ranking of the magnetic orders.", "The moments on plutonium are the spins alone, without the orbital moment, which opposes the spin and is usually as large or larger. The real moments on plutonium, and their order, may be quite different, or they may vanish. With five 5f electrons plutonium's real moment is about 1 μB at most, and with six it is zero, so a larger spin here doesn't mean a larger real moment.", "r²SCAN puts the filled 5f levels of plutonium too high and the empty ones too low, so the real gap may be much wider than r²SCAN's.", "With spin–orbit coupling a gap in r²SCAN+rVV10 is usually too narrow, so it needn't be nearer the real one than the gap without."], "caution": "Some of these results are doubtful; see the notes after them.", "values": {"magnetic_order": "ferromagnetic", "kind_of_order_is_decided_in_this_method": false, "net_moment_μB_per_formula_unit": 5.0, "magnetisation_T": 0.24, "site_moments_μB": {"Pu": 4.65, "S2": -0.05, "S4": -0.03}, "with_spin_orbit": {"sizes_of_spin_moments_μB": {"Pu": 4.48}, "net_spin_moment_μB_per_formula_unit": 4.86}, "without_it_on_the_same_k_points": {"sizes_of_spin_moments_μB": {"Pu": 4.65}, "net_spin_moment_μB_per_formula_unit": 5.0}, "list_of_orders": [{"order": "spins opposed in none of the Pu–Pu pairs at 4.09 Å, none at 7.02 Å and all at 9.21 Å", "energy_meV_per_magnetic_atom": -0.1}, {"order": "parallel spins", "energy_meV_per_magnetic_atom": 0}, {"order": "spins opposed in none of the Pu–Pu pairs at 4.09 Å, half at 7.02 Å and all at 9.21 Å", "energy_meV_per_magnetic_atom": 0.1}, {"order": "spins opposed in none of the Pu–Pu pairs at 4.09 Å, half at 7.02 Å and none at 9.21 Å", "energy_meV_per_magnetic_atom": 0.1}, {"order": "spins opposed in all of the Pu–Pu pairs at 4.09 Å, half at 7.02 Å and half at 9.21 Å", "energy_meV_per_magnetic_atom": 0.3}]}, "structure": {"cell": {"a": 4.093, "b": 17.953, "c": 12.956}, "sites": [["Ba", "4a", 0, 0.1158, 0], ["Ba", "4a", 0, 0.1295, 0.3537], ["Al", "4a", 0, 0.4456, 0.2605], ["Pu", "4a", 0, 0.201, 0.656], ["S", "4a", 0, 0.0377, 0.6703], ["S", "4a", 0, 0.2956, 0.0144], ["S", "4a", 0, 0.3222, 0.3061], ["S", "4a", 0, 0.3496, 0.6742], ["S", "4a", 0, 0.496, 0.9094]], "relaxed_in": "r²SCAN+rVV10", "starting_structure": "a calculated one from the Alexandria database"}, "ground_state": {"method": "r²SCAN+rVV10", "program": "dft", "energy_above_hull_meV_per_atom": 34}, "notes_on_the_results": {"notes": ["By their coarse meshes of k-points, the list's energies can be several meV off.", "The lowest orders that were compared lie within 1 meV per magnetic atom of each other, so in this method the crystal would order only below about 10 K, if at all, unless other pairs of spins couple more strongly.", "The magnetic order is undecided, since the lowest states are too close to rank with confidence. One of them has opposed spins and no net moment, and the values are for another.", "This is the lowest state found from seven collinear starts. The list's distances and energies, per Pu, are from rougher runs with fewer k-points, on the structure relaxed from parallel spins. With the full k-points, and relaxed only where that promised a gain, the best other state lies within 0.1 meV per Pu of it. In the rougher runs, an opposed order at +0.3 meV per Pu has a gap in r²SCAN+rVV10 that is 0.26 eV wider than parallel spins'. The list leaves out further states, from +0.4 up."]}}